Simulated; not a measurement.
{"formula": "K3NaP2O6F2", "space_group": "P-3m1", "property": "electronic permittivity and Born charges", "method": {"name": "HSE06 perturbation theory, with the ions held, on the structure from r²SCAN", "program": "dft", "known_error": "In our tests of HSE06 on 19 crystals without moments, the electronic permittivity was typically 2% from the measured one, and at worst 35% too low."}, "notes": ["The indices and the reflectance, at normal incidence, hold well below the gap and above the vibrations, and the polarisability is by Clausius and Mossotti's relation. A single permittivity is a mean over directions, and the single index and the reflectance follow from the mean electronic permittivity. The principal indices are listed lowest first, and the birefringence is their spread.", "Tensors have x along a and y in the plane of a and b, and a Born tensor is that of the atom at its site's listed position, with a row for each direction of the field. An element's sites are numbered in the structure's order.", "The structure's stability wasn't tested in HSE06.", "The remaining notes are on the crystal's structure and ground state.", "The gap in r²SCAN is typically 20 to 30% too narrow, by our tests."], "structure": {"cell": {"a": 5.73, "c": 7.351}, "sites": [["K", "1a", 0, 0, 0], ["K", "2d", "1/3", "2/3", 0.3317], ["Na", "1b", 0, 0, 0.5], ["P", "2d", "1/3", "2/3", 0.7554], ["O", "6i", 0.1857, 0.8143, 0.7062], ["F", "2d", "1/3", "2/3", 0.9771]], "relaxed_in": "r²SCAN", "starting_structure": "a measured one from the Crystallography Open Database"}, "values": {"electronic_permittivity": 2.15, "refractive_index": 1.47, "principal_refractive_indices": [1.452, 1.472, 1.472], "birefringence": 0.02, "reflectance_below_the_gap": 0.036, "electronic_polarisability_Å3_per_formula_unit": 13.8, "electronic_permittivity_tensor": [[2.17, 0, 0], [0, 2.17, 0], [0, 0, 2.11]], "born_charges_e": [{"site": "K1", "mean": 1.2, "tensor": [[1.17, 0, 0], [0, 1.17, 0], [0, 0, 1.27]]}, {"site": "K2", "mean": 1.17, "tensor": [[1.18, 0, 0], [0, 1.18, 0], [0, 0, 1.14]]}, {"site": "Na", "mean": 1.18, "tensor": [[1.2, 0, 0], [0, 1.2, 0], [0, 0, 1.13]]}, {"site": "P", "mean": 2.94, "tensor": [[3.04, 0, 0], [0, 3.04, 0], [0, 0, 2.76]]}, {"site": "O", "mean": -1.43, "tensor": [[-1.78, 0.32, -0.08], [0.32, -1.41, 0.05], [-0.16, 0.09, -1.1]]}, {"site": "F", "mean": -1.0, "tensor": [[-0.6, 0, 0], [0, -0.6, 0], [0, 0, -1.8]]}]}, "ground_state": {"method": "r²SCAN", "program": "dft", "energy_above_hull_meV_per_atom": 0, "magnetic_order": "none"}, "run_times": {"this_property": ["HSE06 single point (14 atoms, 18 k-points): 7 s on 16 vCPUs (AMD EPYC).", "HSE06 DFPT permittivity and Born charges with their ground state (14 atoms, 18 k-points, further k-points of its own for the field's response): 27 s on 16 vCPUs (AMD EPYC).", "Together these used 9.1 vCPU-minutes."]}}